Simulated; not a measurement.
{"formula": "CuPdTeO6", "space_group": "C2/c", "property": "phonon spectrum", "method": {"name": "harmonic phonons by finite displacements in r²SCAN", "program": "The DFT code for the forces and phonopy 4.13 for the interpolation, with our own scripts for the force constants and sums", "known_error": "In our tests of r²SCAN on magnetic insulators, mostly with a U, the highest optical frequency at Γ, without any longitudinal shift, was typically 1% from the measured one and at worst 35% (17 crystals), and the entropy, which lacks the spins' part, up to 22% too low (4)."}, "notes": ["The force constants are from frozen waves at 14 distinct wavevectors, on a superlattice that is at least 17 Å across.", "The LO–TO splitting is from Born charges and ε∞ found by perturbation theory with PBEsol+U, on the crystal as relaxed in PBEsol+U, with a U of 7 eV on Cu, so the longitudinal modes and the highest frequency are less sure than the rest.", "The optical frequencies at Γ are without the shift of the longitudinal modes.", "The sums over the modes are given whether or not the crystal survives to each temperature, and leave out anharmonicity, thermal expansion and the spins' part.", "An instability between the calculated wavevectors could be missed, as could a weak one to a uniform strain.", "The Debye temperature is that of a Debye spectrum with the same mean frequency, and can lie far from the usual one, which rests on the sound waves.", "The dispersion's lines are in the reciprocal axes of the conventional cell, and run from Γ up to the wave that doubles the primitive cell. A point with * is interpolated, which is least sure for the lowest branches, and can make a real mode imaginary. At ζ = 0 the longitudinal modes have their shift for that direction.", "Wavevectors q are in the reciprocal axes of the conventional cell. After ≡ comes the shortest equivalent one.", "The values leave out spin–orbit coupling.", "The remaining notes are on the crystal's structure and ground state.", "r²SCAN binds monovalent Cu in oxides too weakly against divalent Cu and the metal, by about 0.1 eV for each Cu atom in our test against measurement. So it makes Cu₂O unstable against CuO and Cu, though the real one is stable.", "r²SCAN can choose the wrong magnetic order, or give one to a crystal that really has none."], "caution": "The crystal's structure or ground state is in some doubt; see the notes after the results.", "structure": {"cell": {"a": 5.23, "b": 8.584, "c": 9, "beta": 96.23}, "sites": [["Cu", "4a", 0, 0, 0], ["Pd", "4e", 0, 0.3267, 0.25], ["Te", "4e", 0, 0.6629, 0.25], ["O", "8f", 0.1288, 0.4984, 0.134], ["O", "8f", 0.1544, 0.1794, 0.6318], ["O", "8f", 0.1683, 0.1677, 0.1272]], "relaxed_in": "r²SCAN", "starting_structure": "a calculated one from the Alexandria database"}, "values": {"has_imaginary_modes": false, "highest_frequency_cm-1": 684, "optical_frequencies_at_gamma_cm-1": [61, 62, 115, 117, 147, 166, 176, 178, 200, 205, 216, 233, 253, 276, 276, 279, 286, 312, 313, 319, 320, 340, 356, 357, 364, 389, 391, 521, 527, 531, 532, 535, 540, 562, 565, 569, 577, 577, 579, 587, 588, 590, 598, 611, 632, 648, 651, 662, 665, 668, 671], "highest_longitudinal_frequency_at_gamma_cm-1": 682, "frequencies_at_zone_boundary_cm-1": {"q = (0, 0, 1/2)": [35, 35, 43, 43, 95, 95, 121, 121, 184, 184, 193, 193, 222, 222, 245, 245, 263, 263, 281, 281, 313, 313, 319, 319, 350, 350, 374, 374, 382, 382, 524, 524, 530, 530, 548, 548, 553, 553, 572, 572, 577, 577, 584, 584, 603, 603, 645, 645, 652, 652, 661, 661, 669, 669], "q = (1/2, 1/2, 0)": [81, 92, 93, 105, 111, 132, 142, 145, 161, 168, 181, 202, 205, 221, 225, 235, 238, 268, 271, 287, 292, 296, 309, 316, 320, 339, 361, 371, 382, 405, 521, 525, 532, 543, 545, 557, 559, 566, 568, 575, 582, 587, 594, 608, 610, 614, 618, 636, 647, 648, 658, 670, 671, 676], "q = (1/2, 1/2, 1/2)": [83, 84, 103, 106, 110, 120, 143, 152, 162, 176, 182, 184, 208, 217, 222, 224, 259, 261, 279, 286, 290, 298, 304, 314, 330, 341, 360, 363, 394, 397, 521, 530, 532, 537, 540, 558, 565, 566, 568, 573, 577, 591, 594, 604, 615, 615, 622, 636, 646, 649, 653, 669, 673, 675], "q = (1, 0, 0) ≡ (0, 1, 0)": [87, 93, 106, 111, 112, 119, 133, 158, 159, 164, 190, 196, 212, 221, 238, 240, 245, 249, 264, 264, 267, 304, 306, 307, 345, 347, 355, 371, 391, 396, 523, 533, 535, 540, 542, 545, 547, 556, 563, 581, 586, 592, 596, 615, 618, 625, 626, 626, 643, 646, 649, 672, 675, 680], "q = (1, 0, 1/2) ≡ (0, 1, 1/2)": [100, 100, 107, 107, 116, 116, 143, 143, 161, 161, 196, 196, 214, 214, 226, 226, 255, 255, 267, 267, 283, 283, 313, 313, 341, 341, 362, 362, 395, 395, 523, 523, 539, 539, 546, 546, 559, 559, 570, 570, 589, 589, 598, 598, 616, 616, 634, 634, 647, 647, 660, 660, 678, 678]}, "dispersion_cm-1": {"(ζ, 0, 0)": {"ζ = 0": [0, 0, 0, 61, 62, 115, 119, 147, 167, 178, 178, 200, 207, 216, 233, 253, 276, 276, 280, 286, 313, 313, 319, 332, 340, 356, 360, 364, 389, 391, 521, 527, 531, 532, 539, 560, 565, 569, 572, 577, 579, 587, 588, 589, 598, 608, 624, 632, 648, 651, 665, 669, 670, 673], "ζ = 1/2": [80, 100, 105, 114, 116, 127, 144, 148, 161, 162, 175, 178, 203, 205, 230, 232, 251, 258, 280, 291, 294, 307, 312, 320, 338, 343, 350, 367, 375, 397, 516, 524, 534, 536, 546, 557, 561, 567, 567, 577, 581, 593, 597, 602, 613, 615, 618, 634, 643, 653, 659, 668, 672, 675], "ζ = 1": [87, 93, 106, 111, 112, 119, 133, 158, 159, 164, 190, 196, 212, 221, 238, 240, 245, 249, 264, 264, 267, 304, 306, 307, 345, 347, 355, 371, 391, 396, 523, 533, 535, 540, 542, 545, 547, 556, 563, 581, 586, 592, 596, 615, 618, 625, 626, 626, 643, 646, 649, 672, 675, 680]}, "(0, ζ, 0)": {"ζ = 0": [0, 0, 0, 61, 62, 115, 117, 147, 166, 176, 178, 203, 205, 217, 234, 253, 276, 276, 279, 286, 313, 319, 320, 326, 340, 356, 357, 365, 389, 391, 521, 527, 532, 535, 539, 560, 562, 569, 573, 577, 577, 583, 587, 589, 590, 611, 629, 632, 648, 651, 662, 665, 670, 682], "ζ = 1/2": [45, 61, 88, 107, 112, 125, 132, 133, 163, 171, 183, 183, 201, 209, 233, 245, 248, 268, 271, 291, 295, 307, 323, 326, 336, 344, 353, 380, 385, 392, 522, 526, 530, 545, 552, 554, 557, 557, 560, 579, 579, 586, 590, 605, 613, 616, 632, 636, 642, 644, 650, 670, 674, 684], "ζ = 1": [87, 93, 106, 111, 112, 119, 133, 158, 159, 164, 190, 196, 212, 221, 238, 240, 245, 249, 264, 264, 267, 304, 306, 307, 345, 347, 355, 371, 391, 396, 523, 533, 535, 540, 542, 545, 547, 556, 563, 581, 586, 592, 596, 615, 618, 625, 626, 626, 643, 646, 649, 672, 675, 680]}, "(0, 0, ζ)": {"ζ = 0": [0, 0, 0, 61, 62, 115, 126, 147, 171, 178, 190, 200, 215, 216, 233, 254, 276, 276, 282, 286, 313, 313, 319, 320, 340, 356, 358, 364, 389, 391, 521, 527, 531, 532, 535, 539, 562, 565, 569, 577, 579, 581, 587, 589, 598, 600, 632, 648, 651, 653, 664, 665, 669, 670], "ζ = 1/4*": [18, 21, 47, 56, 57, 117, 125, 131, 178, 180, 189, 200, 217, 222, 231, 256, 266, 272, 281, 284, 312, 313, 319, 319, 344, 355, 364, 368, 387, 387, 522, 528, 529, 532, 538, 544, 559, 561, 570, 576, 577, 579, 583, 586, 601, 603, 637, 648, 649, 656, 661, 666, 666, 671], "ζ = 1/2": [35, 35, 43, 43, 95, 95, 121, 121, 184, 184, 193, 193, 222, 222, 245, 245, 263, 263, 281, 281, 313, 313, 319, 319, 350, 350, 374, 374, 382, 382, 524, 524, 530, 530, 548, 548, 553, 553, 572, 572, 577, 577, 584, 584, 603, 603, 645, 645, 652, 652, 661, 661, 669, 669]}}, "density_of_states": {"bin_width_cm-1": 40, "percent_of_modes": [0, 2, 7, 6, 7, 6, 7, 8, 6, 6, 0, 0, 1, 12, 12, 8, 11, 1]}, "mean_frequency_cm-1": 393, "mean_frequency_by_element_cm-1": {"Cu": 170, "Pd": 273, "Te": 243, "O": 476}, "debye_temperature_of_the_mean_frequency_K": 754, "widest_gap_cm-1": 109, "branch_groups": [{"branches": 30, "range_cm-1": [0, 405], "kinetic_energy_percent": {"O": 46, "Cu": 20, "Te": 18, "Pd": 16}}, {"branches": 24, "range_cm-1": [514, 684], "kinetic_energy_percent": {"O": 92}}], "zero_point_energy_meV_per_atom": 73.1, "vibrational_free_energy_meV_per_atom": {"50 K": 73, "100 K": 72, "200 K": 64, "298 K": 50, "600 K": -29, "1000 K": -188}, "vibrational_entropy_J_per_K_mol_atoms": {"50 K": 1.0, "100 K": 4.0, "200 K": 10.9, "298 K": 17.3, "600 K": 31.9, "1000 K": 43.9}, "isochoric_heat_capacity_J_per_K_mol_atoms": {"50 K": 2.3, "100 K": 6.6, "200 K": 13.8, "298 K": 18.2, "600 K": 22.8, "1000 K": 24.1}, "isochoric_specific_heat_at_298_K_J_per_g_K": 0.415, "mean_on_site_force_constant_N_per_m": {"Cu": 129, "Pd": 647, "Te": 645, "O": 239}, "rms_displacement_along_one_axis_at_298_K_Å": {"Cu": 0.083, "Pd": 0.059, "Te": 0.06, "O": 0.078}, "rms_displacement_along_one_axis_at_0_K_Å": {"Cu": 0.043, "Pd": 0.03, "Te": 0.029, "O": 0.053}, "rms_displacement_by_axis_at_298_K_Å": {"Cu": {"a": 0.095, "b": 0.069, "c": 0.089}, "Pd": {"a": 0.055, "b": 0.055, "c": 0.067}, "Te": {"a": 0.056, "b": 0.056, "c": 0.068}, "O": {"a": 0.077, "b": 0.076, "c": 0.082}}}, "ground_state": {"method": "r²SCAN", "program": "dft", "energy_above_hull_meV_per_atom": 12, "magnetic_order": "antiferromagnetic", "kind_of_order_is_decided_in_this_method": false}, "notes_on_the_results": {"notes": ["The zone's boundary is listed only where a wave doubles the cell. The softest mode there has 35% of its kinetic energy on Te, 29% on Pd, 25% on O and 11% on Cu.", "The forces are those of its calculated antiferromagnetic order at 0 K.", "The remaining notes are on the crystal's structure and ground state.", "The crystal's relaxation began in space group P-31c with 18 atoms in the primitive cell, and didn't keep that symmetry.", "Against the structure on which the magnetic orders were first compared, the lowest one's relaxation strains the crystal by up to 7.6% and shifts atoms by up to 0.14 Å.", "Without a U, the gap in r²SCAN of a compound with moments on an open d shell can be several times too narrow."]}, "run_times": {"this_property": ["r²SCAN single point, 300 runs (spin-polarised): from 56 s (18 atoms, 384 k-points) to 14 min (72 atoms, 96 k-points) on 16 vCPUs, summing to 30 h.", "PBEsol+U single point, 5 runs (spin-polarised): from 16 s (36 atoms, 24 k-points) to 56 s (36 atoms, 128 k-points) on 16 vCPUs (AMD EPYC), summing to 2.7 min.", "PBEsol+U search for the lowest filling of the orbitals (36 atoms, 12 k-points, spin-polarised, light settings): 2.3 min on 4 vCPUs (AMD EPYC).", "PBEsol+U relaxation (36 atoms, 54 k-points, spin-polarised, 6 steps): 36 s on 16 vCPUs (AMD EPYC).", "PBEsol+U single point with band energies, 3 runs (18 atoms, 196 k-points, spin-polarised): from 21 s (bands at 34 k-points) to 44 s (bands at 369 k-points) on 16 vCPUs (AMD EPYC), summing to 88 s.", "PBEsol+U DFPT permittivity and Born charges with their ground state (18 atoms, 196 k-points, further k-points of its own for the field's response, spin-polarised): 2.6 min on 16 vCPUs (AMD EPYC).", "phonopy, phonon spectrum and thermal properties from given force constants (18 atoms): 8 s on 4 vCPUs (AMD EPYC).", "phonopy, phonon density of states from given force constants (18 atoms): 5 s on 4 vCPUs (AMD EPYC).", "phonopy, phonon dispersion from given force constants (18 atoms): 2 s on 4 vCPUs (AMD EPYC).", "Together these used 489 vCPU-hours."]}}